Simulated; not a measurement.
{"film": "amorphous In–Ga oxide (In:Ga = 2:1)", "defect": "one N in place of an O", "series": "N atoms in place of O in amorphous In–Ga oxide (In:Ga = 2:1), from site to site", "method": "Plane-wave PAW DFT in our DFT code, at the one k-point (¼, ¼, ¼) and at the film's own fixed lattice. r²SCAN found the structures, with the middle of a smooth cutoff at 330 eV in the searches and then at 540 eV. HSE06, DD-PBE0 and HISS are single points at those structures, at 510 eV. DD-PBE0 has 1/ε∞ = 0.259 of exact exchange, by the film's calculated ε∞, and HISS is a double range-separated hybrid. An even number of electrons was relaxed without spin, and then tested for a lower magnetic state in r²SCAN, but not in the hybrids. \"HSE06, relaxed\" is no single point, but has each structure converged again in HSE06. At each charge DFT relaxed starting structures about the site. Where a first round of those gave a form of the wanted sort, with an even number of electrons, a learned potential proposed more. The lowest form of that sort was taken, which needn't be the lowest in the cell. Where hops were searched, it then settled, step by step, into any lower minimum that it reaches with its charge kept, either over less than 0.2 eV or, if that minimum is no hop away, by a way no higher than its lowest hop. The film wasn't annealed about it. At −1 it's the ion N³⁻ at the chosen O's site, or within 2.5 Å of it. At 0 that N has one hole, and at +1 it's bonded to a neighbouring O, wherever the two then lie. A lone N with two holes, or one that is bonded to several O, wasn't searched. A single hole counts as trapped if two atoms have at least 0.45 of its spin in r²SCAN, by Hirshfeld's moments. r²SCAN tends to spread a hole, and to distort the film too little about it. It may find none where a hybrid would, and the hybrids' single points may bind one too weakly. That, or a missed form, would make the correlation energy U too low. A formation energy has the Fermi level at the same method's conduction edge, counts N from ½N₂ and O from ½O₂ at rest, and has Kumagai and Oba's correction for a charge's images. A level (q/q′) is the Fermi level at which those charges' lowest forms tie. Unless they say otherwise, levels are counted from the same method's conduction edge in the perfect cell, with its atoms at rest, so a positive one is in the band. The valence edge is that cell's highest filled level, and a level under it means that the holes would rather be in the band. Two charges' forms may lie at different places, and what is calculated from both then includes the energy of that move. The edges are from a 2×2×2 mesh through Γ. Electrons that spread over more than a quarter of the atoms are the band's, and give no value. Atoms' charges and spins, lengths and harmonic wavenumbers are r²SCAN's, the last with all but the defect's own atoms held. A free energy adds the ideal gases, those atoms' modes and an O₂'s spin states, less the chosen O's three modes for each O of the film that those atoms include or replace, and no other change in the film's vibrations or edges. To see whether the glass itself had relaxed, each of r²SCAN's forms was undone and relaxed, which can miss a gain. A form one hop away wasn't, and may include one. It's the end of a hop that was recorded, and others may end lower. In, Ga and Zn count as bonded to O, F or N within 2.65, 2.35 and 2.5 Å, and to Cl within 0.35 more. Two anions are bonded within 2.1 Å, or 2.3 with Cl. A metal's count of O leaves out an added O₂. Its bond to O is broken or made if it passes that length by 0.15 Å on both sides. Coordinates are in Å from the middle of the defect's anions, or from the O that has most of a lone hole, as are a form's distances to the chosen site and to other forms. The film's change leaves out any atom that is added or taken out, with its bonds.", "film's_making": "The film is modelled by 8 cubic, periodic and stoichiometric cells of 180 atoms, with no surface and no hydrogen of their own. A learned potential cooled each from a melt, at 10 K/ps from 1,900 to 700 K, at no pressure. r²SCAN relaxed the cells to zero pressure, though a cube keeps a shear stress of about 1 GPa, and aged them: it put a vacancy (neutral, and +2) or a proton at each O, or a hydride beside each metal atom, relaxed, undid that and relaxed again, and kept any form that was over 0.04 eV lower with no O–O or metal–metal bond. A wider search can still find lower ones. A sputtered or ALD film isn't made so, and its structure may differ.", "known_errors": "At 30 sites of ten such defects in three compositions, r²SCAN's search was repeated with up to twice the starts and other random shakes. Of their 55 forms, 51 kept their energy within 0.05 eV. The other four differed by 0.3 to 0.5 eV (20 to 35% of r²SCAN's mean gap), two each way, so a search can miss a lower form. In cells four times as large, relaxed again in r²SCAN at the lower cutoff and with no new search, 55 formation energies moved by 0.13 eV, and 39 levels by 0.12 (root mean squares; both about 9% of that gap). Those of charged added O, of two holes and of two trapped electrons moved by up to 0.5. At the same structures, 16 r²SCAN levels differed in VASP by 0.04 eV, and 47 formation energies by 0.08 (root mean squares; 3 and 6% of that gap). From each method's conduction edge, 27 two-electron levels of added O, and of N, F or Cl in an O's place, lay on average 0.60 eV higher in r²SCAN than in the RPA with G₀W₀'s edge, and 0.42 higher in HSE06 (20 and 14% of G₀W₀'s gap). DD-PBE0's and HISS's differed from the RPA's by 2 and 4% of it (root mean squares).", "lab_check": "No energy or level of this defect in an amorphous film was compared with a measurement, so those and their trends with composition are unchecked. In crystals, the enthalpies of making Zn₃N₂, GaN and InN from their metals' oxides and N₂, with O₂ given off, were compared with measured ones, at 298 K and with r²SCAN's harmonic modes. HSE06's were 8% too low (0.39 eV for each N; a root mean square), which misses our bar of 0.2 eV, DD-PBE0's 8%, r²SCAN's 6% and HISS's 3%. HSE06's changes between metals were off by 22% of the measured changes, within our bar of 50%. In crystalline ZnO, the (0/−1) level's depth under the conduction edge was compared with a measured optical threshold. HSE06's was 45% too shallow (0.95 eV), which misses our bar of 0.3 eV, r²SCAN's 72%, DD-PBE0's 30% and HISS's 27%, though a threshold can overstate a level's depth. There HSE06 puts most of the neutral form's hole on N, as is observed. The level's change between oxides is unchecked. HSE06's gap of amorphous InGaZnO₄ is 21% under measured ones, and DD-PBE0's and HISS's are 8 to 9% over.", "cell": {"atoms": "In48 Ga24 O108", "side_Å": 13.15, "film's_density_g/cm³": 6.44}, "site": "cell 2, site 101 (In2Ga), an O that was chosen at random, apart from its cell's others", "that_O_in_the_perfect_film": {"its_metals_(and_how_many_O_each_has)": "Ga at 1.83 Å (4 O), In at 2.03 Å (5 O), In at 2.11 Å (6 O)", "Bader_charge_e": -1.29, "electron's_potential_energy_over_the_mean_at_O_eV": 0.32, "atoms_within_3.5_Å_of_it_xyz": "O 0.00 0.00 0.00; Ga -1.37 0.10 -1.21; In 1.31 -1.54 -0.14; In -1.08 1.09 1.45; O -2.10 1.65 -0.38; O 0.35 -2.04 -2.01; O -2.56 -0.44 1.28; O -0.79 0.89 -2.76; O 2.72 -0.89 1.27; O 0.24 2.82 1.52; O 2.29 0.23 -2.26; O -2.43 -1.29 -1.73; O 2.69 1.84 0.30; Ga 2.33 1.92 -1.51; O -0.24 0.65 3.30; O 0.52 -3.41 0.57"}, "cell's_gap_eV": {"r²SCAN": 1.54, "HSE06": 2.53, "DD-PBE0": 3.31, "HISS": 3.49, "HSE06, relaxed": 2.58}, "calculated_static_permittivity_in_the_correction": 14.8, "charges": [{"charge": "+1", "starting_structures": "33", "it_is": "N bonded to an O", "bonds": ["O–N at 1.471 Å"], "its_anions": [{"atom": "O", "its_metals_(and_how_many_O_each_has)": "Ga at 2.05 Å (5 O), In at 2.25 Å (6 O)", "Bader_charge_e": -0.88}, {"atom": "N", "its_metals_(and_how_many_O_each_has)": "Ga at 1.90 Å (3 O), In at 2.13 Å (4 O), In at 2.17 Å (5 O)", "Bader_charge_e": -0.89}], "from_the_chosen_site_Å": 0.88, "film's_change": {"furthest_move": "O by 1.91 Å", "move_over_0.5_Å": "1 O and 1 Ga", "bonds_broken": "3 In–O and 2 Ga–O", "bonds_made": "1 In–O and 2 Ga–O"}, "atoms_within_3.5_Å_xyz": "O 0.16 0.49 -0.53; N -0.16 -0.49 0.53; Ga -1.99 -0.75 0.10; In 1.26 -2.07 0.37; In -1.00 0.61 2.20; Ga 2.07 1.18 -0.85; O -2.44 1.05 0.20; In -1.07 2.36 -0.77; O 2.32 -0.53 -1.63; O 2.59 1.22 0.94; O 0.98 2.56 -1.43; O 0.35 -2.71 -1.45; O 0.16 2.37 2.11; O -2.53 -1.00 1.91; O -2.53 -1.95 -1.11", "its_own_atoms'_wavenumbers_cm⁻¹": [881, 729, 537, 473, 364, 226], "highest_filled_Kohn–Sham_level,_where_it's_over_the_valence_edge_and_lies_at_the_defect,_from_the_conduction_edge_eV": {"r²SCAN": -0.72, "HSE06": -1.65, "DD-PBE0": -2.43, "HISS": -2.54, "HSE06, relaxed": -1.72}, "formation_energy_eV": {"r²SCAN": 5.3, "HSE06": 5.28, "DD-PBE0": 5.63, "HISS": 5.82, "HSE06, relaxed": 5.29}, "of_which_the_images'_correction_in_r²SCAN_eV": 0.08, "to_add_for_a_free_energy_eV": {"against": "1 bar of N₂ and 0.2 bar of O₂"}}, {"charge": "0", "starting_structures": "8, of which 2 shared their charge with a band, or had no bond to hold it", "its_anions": [{"atom": "N", "its_metals_(and_how_many_O_each_has)": "Ga at 1.89 Å (3 O), In at 2.06 Å (4 O), In at 2.12 Å (5 O)", "Bader_charge_e": -1.12, "spin": 0.8}], "atoms_with_at_least_0.1_of_the_hole's_spin": [{"atom": "N", "its_metals_(and_how_many_O_each_has)": "Ga at 1.89 Å (3 O), In at 2.06 Å (4 O), In at 2.12 Å (5 O)", "Bader_charge_e": -1.12, "spin": 0.8, "is_the_defect's_own_atom": true}], "from_the_chosen_site_Å": 0.13, "film's_change": {"furthest_move": "In by 0.43 Å", "bonds_broken": "1 In–O", "bonds_made": "1 In–O"}, "atoms_within_3.5_Å_xyz": "N 0.00 0.00 0.00; Ga -1.37 0.19 -1.28; In 1.40 -1.49 -0.27; In -1.01 1.25 1.39; O -2.48 -0.33 1.18; O -2.08 1.77 -0.48; O 0.40 -2.04 -2.12; O -0.75 0.93 -2.85; O 2.83 -0.87 1.16; O -2.40 -1.22 -1.82; O 2.31 0.25 -2.29; O 2.67 1.91 0.24; O 0.23 3.07 1.35; O -0.12 0.91 3.25; O 0.61 -3.34 0.48; Ga 2.36 1.97 -1.58", "formation_energy_eV": {"r²SCAN": 4.71, "HSE06": 4.77, "DD-PBE0": 4.78, "HISS": 4.88, "HSE06, relaxed": 4.79}}, {"charge": "−1", "starting_structures": "22", "it_is": "a nitride ion", "its_anions": [{"atom": "N", "its_metals_(and_how_many_O_each_has)": "Ga at 1.89 Å (3 O), Ga at 1.98 Å (3 O), In at 2.08 Å (4 O), In at 2.14 Å (5 O)", "Bader_charge_e": -1.58}], "from_the_chosen_site_Å": 0.43, "film's_change": {"furthest_move": "Ga by 0.95 Å", "move_over_0.5_Å": "1 Ga", "bonds_broken": "1 In–O and 1 Ga–O", "bonds_made": "2 In–O"}, "atoms_within_3.5_Å_xyz": "N 0.00 0.00 0.00; Ga -1.57 -0.14 -1.06; Ga 1.35 1.16 -0.87; In 1.01 -1.82 0.08; In -1.19 0.83 1.57; O -2.41 1.37 -0.23; O 2.00 -0.07 -2.13; O 2.39 1.58 0.62; O -1.05 0.52 -2.69; O 0.05 -2.44 -1.78; O 2.52 -1.22 1.47; O -2.71 -0.68 1.48; O 0.60 2.70 -1.56; O -0.10 2.77 1.62; O -2.67 -1.55 -1.50; In -1.48 2.94 -1.15", "its_own_atoms'_wavenumbers_cm⁻¹": [708, 579, 544], "highest_filled_Kohn–Sham_level,_where_it's_over_the_valence_edge_and_lies_at_the_defect,_from_the_conduction_edge_eV": {"HISS": -2.89}, "formation_energy_eV": {"r²SCAN": 4.54, "HSE06": 4.36, "DD-PBE0": 4.04, "HISS": 4.2, "HSE06, relaxed": 4.33}, "of_which_the_images'_correction_in_r²SCAN_eV": 0.09, "to_add_for_a_free_energy_eV": {"against": "1 bar of N₂ and 0.2 bar of O₂", "100 °C": -0.04}}], "between_the_charges'_forms_in_r²SCAN_Å": {"+1 and 0": 1.0, "+1 and −1": 0.6, "0 and −1": 0.6}, "levels_from_the_conduction_edge_eV": {"(+1/−1)": {"r²SCAN": -0.38, "HSE06": -0.46, "DD-PBE0": -0.8, "HISS": -0.81, "HSE06, relaxed": -0.48}, "(+1/0)": {"r²SCAN": -0.58, "HSE06": -0.5, "DD-PBE0": -0.85, "HISS": -0.95, "HSE06, relaxed": -0.5}, "(0/−1)": {"r²SCAN": -0.18, "HSE06": -0.42, "DD-PBE0": -0.74, "HISS": -0.68, "HSE06, relaxed": -0.46}}, "those_levels_over_the_valence_edge_eV": {"(+1/−1)": {"r²SCAN": 1.16, "HSE06": 2.07, "DD-PBE0": 2.51, "HISS": 2.68, "HSE06, relaxed": 2.1}, "(+1/0)": {"r²SCAN": 0.95, "HSE06": 2.03, "DD-PBE0": 2.46, "HISS": 2.54, "HSE06, relaxed": 2.08}, "(0/−1)": {"r²SCAN": 1.36, "HSE06": 2.12, "DD-PBE0": 2.57, "HISS": 2.81, "HSE06, relaxed": 2.12}}, "correlation_energy_U,_the_second_electron's_level_less_the_first's_eV": {"r²SCAN": 0.41, "HSE06": 0.09, "DD-PBE0": 0.11, "HISS": 0.27, "HSE06, relaxed": 0.04}, "stablest_of_these_charges_at_the_conduction_edge,_before_any_hop": {"r²SCAN": "−1", "HSE06": "−1", "DD-PBE0": "−1", "HISS": "−1", "HSE06, relaxed": "−1"}, "those_methods_agree_on_it": true, "formation_energy_of_this_site's_bare_vacancy,_before_any_settling_elsewhere,_by_charge_eV": {"+2": {"r²SCAN": 3.07, "HSE06": 3.1, "DD-PBE0": 3.8, "HISS": 4.07, "HSE06, relaxed": 3.15}, "0": {"r²SCAN": 3.7, "HSE06": 3.48, "DD-PBE0": 3.51, "HISS": 3.91, "HSE06, relaxed": 3.45}}, "energy_of_filling_it_from_½N₂,_with_electrons_at_the_conduction_edge_eV": {"from charge 0 to −1": {"r²SCAN": 0.83, "HSE06": 0.88, "DD-PBE0": 0.52, "HISS": 0.28, "HSE06, relaxed": 0.88}, "from charge +2 to −1": {"r²SCAN": 1.47, "HSE06": 1.26, "DD-PBE0": 0.24, "HISS": 0.13, "HSE06, relaxed": 1.18}}, "note_on_the_runs": "A run of rough relaxations has up to four, with the time of all and the steps of the longest.", "run_times": ["rough r²SCAN relaxations of a search, in our DFT code, 26 runs (180 atoms): 111 to 1,408 s each on 4 vCPUs (AMD EPYC, Intel Xeon).", "relaxations with a learned potential, and not DFT, 2 runs (180 atoms): 6 to 7 s each on one shared H100.", "r²SCAN relaxation and single point, in our DFT code, 7 runs (180 atoms): 224 to 702 s each on 8 vCPUs (AMD EPYC, Intel Xeon).", "single points in HSE06, DD-PBE0, HISS, with the search for lower states, in our DFT code, 3 runs (180 atoms): 41 to 101 s each on one H100.", "HSE06 relaxation and single point, in our DFT code, 3 runs (180 atoms): 28 to 60 s each on one H100.", "r²SCAN force constants by finite differences, in our DFT code, 3 runs (180 atoms): 216 to 452 s each on 8 vCPUs (AMD EPYC, Intel Xeon).", "the molecule N₂ in each method, with its modes, in our DFT code (2 atoms): 376 s on 8 vCPUs (Intel Xeon).", "the molecule O₂ in each method, in our DFT code (2 atoms): 82 s on one H200.", "rough r²SCAN relaxations of a search, in our DFT code (180 atoms): 46 s on 8 vCPUs (AMD EPYC).", "single points in HSE06, DD-PBE0, HISS, with the search for lower states, in our DFT code (180 atoms): 37 s on one H200.", "HSE06 relaxation and single point, in our DFT code (180 atoms): 24 s on one H200.", "single points in r²SCAN, HSE06, DD-PBE0, HISS, with the search for lower states, in our DFT code (180 atoms): 130 s on one H200.", "single points in HSE06, with the search for lower states, in our DFT code (180 atoms): 37 s on one H200."]}